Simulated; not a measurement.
{"formula": "BaTeSe3", "space_group": "Pnma", "property": "electric field gradients and quadrupole couplings", "method": {"name": "r²SCAN+rVV10", "program": "dft", "known_error": "In our tests on 74 crystals, 83 quadrupole couplings of various elements lay typically 10% from the measured ones, and within 25% four times in five, though small ones can be far off."}, "notes": ["The gradients are for atoms at rest. Vzz is the tensor's principal value of largest size. A coupling is the size of eQVzz/h, for the isotope's tabulated quadrupole moment Q (Stone, IAEA, INDC(NDS)-0833, 2021). A site's number counts its element's sites in the structure's order.", "Spin–orbit coupling is left out, which can move the gradients at and beside Te. In our tests it moved some heavy elements' by next to nothing, and Bi's in Bi₂Se₃ by over half.", "The remaining notes are on the crystal's structure and ground state.", "The gap in r²SCAN+rVV10 is typically 20 to 30% too narrow, by our tests."], "values": {"sites": {"Ba": {"Vzz_1e21_V_per_m2": -2.82, "asymmetry": 0.09, "Vzz_axis": "towards a neighbouring Se", "isotope": "137Ba", "quadrupole_coupling_size_MHz": 16.1, "highest_NQR_line_MHz": 8.06}, "Te": {"Vzz_1e21_V_per_m2": -27.8, "asymmetry": 0.03}, "Se1": {"Vzz_1e21_V_per_m2": 45.2, "asymmetry": 0.07}, "Se2": {"Vzz_1e21_V_per_m2": 43.9, "asymmetry": 0.1}}}, "structure": {"cell": {"a": 7.561, "b": 7.218, "c": 11.449}, "sites": [["Ba", "4c", 0.2459, 0.25, 0.0868], ["Te", "4c", 0.4714, 0.25, 0.7547], ["Se", "4c", 0.1372, 0.25, 0.5533], ["Se", "8d", 0.1304, 0.5168, 0.8441]], "relaxed_in": "r²SCAN+rVV10", "starting_structure": "a calculated one from the Alexandria database"}, "ground_state": {"method": "r²SCAN+rVV10", "program": "dft", "energy_above_hull_meV_per_atom": 0, "magnetic_order": "none"}, "notes_on_the_results": {"notes": ["Among the atoms of Ba, Vzz lies along 2 different directions."]}, "run_times": {"this_property": ["r²SCAN+rVV10 single point with electric field gradients (20 atoms, 72 k-points): 15 s on 16 vCPUs (AMD EPYC)."]}}